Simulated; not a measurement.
{"material": "A free film of rock salt (Fm-3m) ZnO with (100) faces, 8 layers of cations thick, in a 2×2 cell, at its crystal's own lattice, with 2 × (H2O taken up) on each face of the cell", "series": ["A free film of a compound in the phase rock salt (Fm-3m) with (100) faces, 8 layers of cations thick, in a 2×2 cell, at its crystal's own lattice, with 2 × (H2O taken up) on each face of the cell. What changes is the compound.", "A free film of rock salt (Fm-3m) ZnO with (100) faces, 8 layers of cations thick, in a 2×2 cell, at its crystal's own lattice, with n × (H2O taken up) on each face of the cell. What changes is the number n.", "A free film of rock salt (Fm-3m) ZnO with (100) faces, 8 layers of cations thick, in a 2×2 cell, at its crystal's own lattice, with both faces ended alike. What changes is the ending."], "method": "Plane-wave PAW DFT in VASP 6.6.1, with static nuclei and a 600 eV cutoff, on a neutral periodic film of Zn32O36H8 with 14 Å of vacuum and a dipole correction. It was cut from the crystal's r²SCAN+rVV10 structure (indexed on a cell of 4.259, 4.259 and 4.259 Å at 90.0°, 90.0° and 90.0°), with a face of 6.024 × 6.024 Å at 90.0°. Energies are on a 3×3 k-mesh. Levels are on a 3×3 one with Γ, which can miss a band's edge, and so are HSE06's energies, as differences from r²SCAN+rVV10's. One-shot HSE06 is HSE06's energy and levels on r²SCAN+rVV10's orbitals, without self-consistency. There is no vibrational energy, substrate or electrode. The learned potential PET-MAD, with an electrostatic term of ours, relaxed 543 arrangements of a face on 1 cut of the crystal, with the inside held, and then 48 whole films. It also relaxed 1 start made from the forms that like films take at another thickness or strain, in a smaller cell or in a like compound. With steps from PET-MAD, r²SCAN+rVV10 relaxed 3 structures, and this is the lowest that keeps the phase. The others ended +0.05 and +0.06 eV from it. No larger cell was searched, and no other phase unless this film or a like one fell into it. Its cations were cut only as they can be in the face's smallest cell. Every atom was free, with no symmetry. The other functionals' values are single points on that structure and on its crystal's. By our own marks, a film keeps its phase if at most a twentieth of its middle layers' bonds break, as few are new, and as vectors they lie within 0.35 Å of the crystal's on average. A bond that moves by over 1.2 Å counts as broken.", "known_errors": ["r²SCAN+rVV10's adsorption energies of water, with no vibrations, against 10 heats measured on oxides' powders: 39% off on average (our mark is 25%), and 10 are too large in size; the changes between them are 59% off (mark 50%), and 26 of 33 go the right way. This missed our marks.", "r²SCAN+rVV10's adsorption energies of water and ammonia, with no vibrations, against 6 from thermal desorption off single faces of TiO2 and MgO: 24% off on average (our mark is 25%), and 5 are too large in size; the changes between them are 40% off (mark 50%), and 6 of 6 go the right way. This met our marks.", "r²SCAN+rVV10's surface energies with water, against 7 measured on powders: 62% off on average (our mark is 25%), and 0 are too large in size; the changes between them are 92% off (mark 50%), and 13 of 17 go the right way. This missed our marks.", "The crystals' ionisation energies in HSE06, one-shot or self-consistent, against 9 from photoemission on oxides and GaN: 7% off on average (our mark is 10%), and 3 are too large in size; the changes between them are 71% off (mark 50%), and 24 of 27 go the right way. This missed our marks.", "A search with twice the effort, from another seed, found a lower form, by over 0.02 J/m², in 3 of 34 films with an ending or moved ions that keep their phase. The largest gain was 0.09 J/m², or 8% of their mean surface energy.", "The records give the forms so found, but a film with no such start may have missed as much.", "With hydrogen on the faces, the levels depend on which of several nearly tied arrangements is lowest. In 33 of our first 94 watered films with several forms, those within 0.1 eV of each other differed by over 0.5 eV in the vacuum's step, and by up to 1.9 eV, or 30% of an ionisation energy.", "In PBEsol, Quantum ESPRESSO's energies for each area differ from VASP's by 1.1% on average, in 82 of our bare films.", "On average over the 27 of our bare ZnO films that had both, one-shot HSE06 differs from self-consistent HSE06 by 0.4% in the energy for each area, +0.32 eV (+5.0%) in the ionisation energy and +0.09 eV (+3.4%) in the gap."], "thickness_at_the_crystal's_density_nm": 1.7, "r²SCAN+rVV10_phase": "Of the 144 bonds that its middle has as cut, it has broken 0, and it has made 0 new. As vectors they lie 0.02 Å from the crystal's. The coordination there is 6.0. So it keeps its phase.", "energies": {"about": "The film's energy over that of its crystal and the gases, for the area of its two faces, so it's their mean. The cell takes up 4 H2O, as free molecules at 0 K.", "surface_energy_J_per_m2": {"r²SCAN+rVV10": 0.383, "r²SCAN": 0.235, "PBEsol": 0.124, "LDA": 0.046, "one-shot HSE06": 0.234, "spread_as_percent_of_the_main_value": 88}, "the_compound's_usual_phase": "wurtzite (P6₃mc)", "the_film's_energy_over_that_phase's_crystal_and_the_gases_meV_per_cation": {"r²SCAN+rVV10": 202.2, "r²SCAN": 236.6, "PBEsol": 244.1, "LDA": 223.1, "one-shot HSE06": 289.7}, "its_own_crystal's_part_of_that_meV_per_cation": {"r²SCAN+rVV10": 148.0, "r²SCAN": 203.3, "PBEsol": 226.5, "LDA": 216.6, "one-shot HSE06": 256.7}, "coverage": "5.51 × (H2O taken up) per nm²", "energy_of_the_change_from_the_bare_film_eV": {"for": "each (H2O taken up)", "r²SCAN+rVV10": -0.793, "r²SCAN": -0.666, "PBEsol": -0.693, "LDA": -1.044, "one-shot HSE06": -0.479, "methods_agree_on_the_sign": "yes"}}, "r²SCAN+rVV10_stress": {"about": "The film's stress beyond its crystal's, as the mean of its two faces. It's positive where a face would shrink, and x is along the cell's first axis.", "surface_stress_N_per_m": {"xx": 1.76, "yy": 1.77, "xy": 0.0}}, "levels_eV": {"the_top's_vacuum_over_the_bottom's": {"r²SCAN+rVV10": -0.01, "r²SCAN": -0.02, "PBEsol": -0.01, "LDA": -0.01}, "about_the_edges": "Against the vacuum beside each face. The film's own edges are its last filled and first empty levels, wherever in the film they lie. The crystal's edges are those of the bulk, placed by the mean potential at the middle layers' cations, so they leave out surface states and confinement.", "the_film's_own_edges": {"r²SCAN+rVV10": {"top": {"ionisation_energy": 5.18, "electron_affinity": 3.53}, "bottom": {"ionisation_energy": 5.19, "electron_affinity": 3.54}, "gap": 1.65}, "one-shot HSE06": {"top": {"ionisation_energy": 6.19, "electron_affinity": 3.32}, "bottom": {"ionisation_energy": 6.21, "electron_affinity": 3.33}, "gap": 2.87}}, "the_crystal's_edges": {"r²SCAN+rVV10": {"top": {"ionisation_energy": 5.16, "electron_affinity": 3.61}, "bottom": {"ionisation_energy": 5.18, "electron_affinity": 3.62}, "gap": 1.56}, "one-shot HSE06": {"top": {"ionisation_energy": 6.18, "electron_affinity": 3.4}, "bottom": {"ionisation_energy": 6.19, "electron_affinity": 3.41}, "gap": 2.78}}, "change_in_the_crystal's_ionisation_energy_from_the_bare_film_as_the_faces'_mean": {"r²SCAN+rVV10": -0.14, "one-shot HSE06": -0.15, "methods_agree_on_the_sign": "yes"}}, "r²SCAN+rVV10_structure": {"about": "Coordinations are Hoppe's effective ones, with their weighted bond lengths. An anion's charge is Bader's, with its hydrogens'. A face's anions are those down to 1.2 Å under its outer layer of cations.", "space_group_within_0.05_A": "C2", "its_cut_leaves_two_like_faces": true, "the_crystal": {"coordination": 6.0, "bond_A": 2.13, "bader_charge_e": 1.32, "anions": ["4 O on 6 cations at 2.13 Å, -1.32 e"]}, "layers_of_cations_from_the_top": {"coordination": [4.5, 5.9, 6.0, 6.0, 6.0, 6.0, 5.9, 4.5], "bond_A": [2.067, 2.134, 2.129, 2.129, 2.129, 2.128, 2.134, 2.066], "bader_charge_e": [1.3, 1.31, 1.32, 1.32, 1.32, 1.32, 1.31, 1.3]}, "spacings_between_them_A": [2.127, 2.135, 2.128, 2.127, 2.126, 2.136, 2.127], "their_changes_from_the_crystal's_percent": [-0.1, 0.2, -0.1, -0.1, -0.2, 0.3, -0.1], "each_face's_anions_and_any_foreign_ones_inside": {"top": ["2 O on 4 cations at 2.07 Å, -1.29 e", "2 O on 5 cations at 2.13 Å, -1.29 e", "2 OH2 on 1 cation at 2.24 Å, +0.01 e"], "bottom": ["2 O on 4 cations at 2.08 Å, -1.29 e", "2 O on 5 cations at 2.13 Å, -1.29 e", "2 OH2 on 1 cation at 2.25 Å, +0.01 e"]}, "cell_A": [[6.024, 0.0, 0.0], [0.0, 6.024, 0.0], [0.0, 0.0, 33.8]], "fractional_positions": {"H": "0.8185 0.9618 0.7926; 0.3182 0.0437 0.7923; 0.3460 0.8228 0.7706; 0.8458 0.1812 0.7704; 0.9324 0.4099 0.2296; 0.5738 0.9099 0.2294; 0.7945 0.9379 0.2077; 0.7130 0.4377 0.2074", "O": "0.4322 0.9398 0.7843; 0.9323 0.0652 0.7842; 0.2423 0.7087 0.7245; 0.7422 0.2938 0.7244; 0.7447 0.7817 0.7194; 0.2446 0.2209 0.7194; 0.5027 0.0040 0.6575; 0.0028 0.9984 0.6574; 0.9997 0.4992 0.6572; 0.4998 0.5033 0.6572; 0.7516 0.2505 0.5946; 0.2516 0.7514 0.5946; 0.2514 0.2514 0.5944; 0.7514 0.7506 0.5944; 0.5014 0.5008 0.5315; 0.0013 0.5009 0.5315; 0.0013 0.0009 0.5315; 0.5013 0.0008 0.5315; 0.7512 0.7509 0.4686; 0.2512 0.7508 0.4686; 0.2513 0.2509 0.4686; 0.7513 0.2509 0.4686; 0.5012 0.5014 0.4056; 0.0020 0.0013 0.4056; 0.5020 0.0012 0.4055; 0.0011 0.5012 0.4055; 0.2500 0.2542 0.3429; 0.2542 0.7540 0.3429; 0.7491 0.2510 0.3426; 0.7550 0.7511 0.3426; 0.9715 0.0106 0.2807; 0.5332 0.5104 0.2806; 0.0450 0.5128 0.2756; 0.4597 0.0127 0.2756; 0.8162 0.3237 0.2157; 0.6906 0.8239 0.2157", "Zn": "0.0216 0.9712 0.7220; 0.5215 0.0312 0.7219; 0.5136 0.5251 0.7191; 0.0137 0.4773 0.7191; 0.7529 0.7554 0.6578; 0.2529 0.2472 0.6578; 0.7532 0.2513 0.6574; 0.2531 0.7507 0.6574; 0.5015 0.0010 0.5944; 0.0016 0.0006 0.5944; 0.0014 0.5007 0.5944; 0.5015 0.5009 0.5944; 0.7511 0.7507 0.5315; 0.2511 0.2506 0.5315; 0.2511 0.7507 0.5314; 0.7511 0.2506 0.5314; 0.0010 0.5006 0.4686; 0.5010 0.0006 0.4686; 0.0010 0.0007 0.4685; 0.5010 0.5007 0.4685; 0.2512 0.2510 0.4057; 0.2515 0.7509 0.4056; 0.7516 0.7509 0.4056; 0.7511 0.2508 0.4056; 0.5016 0.0005 0.3426; 0.0021 0.5004 0.3426; 0.9983 0.0006 0.3423; 0.5064 0.5007 0.3423; 0.2279 0.2410 0.2810; 0.2766 0.7410 0.2810; 0.7822 0.7338 0.2781; 0.7223 0.2337 0.2781"}}, "run_times": ["a crystal's r²SCAN+rVV10 relaxation in VASP, with steps from PET-MAD, 2 runs (2 to 4 atoms): 198 to 283 s each on 8 vCPUs (AMD EPYC).", "a search of the faces with the learned potential PET-MAD, 5 runs (16 to 76 atoms): 42 to 469 s each on 16 vCPUs (AMD EPYC, Intel Xeon).", "a film's r²SCAN+rVV10 relaxation in VASP, with steps from PET-MAD (16 atoms): 445 s on 16 vCPUs (Intel Xeon).", "a film's r²SCAN+rVV10 relaxation in VASP, with steps from PET-MAD, 6 runs (76 atoms): 1,038 to 8,522 s each on 32 vCPUs (AMD EPYC).", "relaxations with the learned potential PET-MAD, 2 runs (76 atoms): 29 to 35 s each on 8 vCPUs (AMD EPYC, Intel Xeon).", "a film's single points in VASP, in r²SCAN+rVV10, r²SCAN, PBEsol and the LDA, with Bader's charges by critic2 (76 atoms): 1,977 s on 32 vCPUs (AMD EPYC).", "a film's one-shot HSE06 single point in VASP, after one in r²SCAN+rVV10 (76 atoms): 1,671 s on 32 vCPUs (AMD EPYC).", "a crystal's single points in VASP, in r²SCAN+rVV10, r²SCAN, PBEsol and the LDA, with Bader's charges by critic2, 4 runs (2 to 8 atoms): 72 to 258 s each on 8 vCPUs (AMD EPYC).", "a crystal's one-shot HSE06 single point in VASP, after one in r²SCAN+rVV10 (8 atoms): 370 s on 16 vCPUs (AMD EPYC).", "a crystal's one-shot HSE06 single point in VASP, after one in r²SCAN+rVV10, 3 runs (2 to 4 atoms): 159 to 370 s each on 8 vCPUs (AMD EPYC).", "a film's single points in VASP, in r²SCAN+rVV10, r²SCAN, PBEsol and the LDA, with Bader's charges by critic2 (16 atoms): 286 s on 16 vCPUs (Intel Xeon).", "a film's one-shot HSE06 single point in VASP, after one in r²SCAN+rVV10 (16 atoms): 379 s on 16 vCPUs (Intel Xeon).", "a molecule's r²SCAN+rVV10 relaxation in VASP, and its single points in the other functionals (3 atoms): 457 s on 16 vCPUs (AMD EPYC)."]}